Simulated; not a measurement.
{"formula": "K3Tl3PtO8", "space_group": "R-3m", "property": "band gap under pressure", "method": {"name": "r²SCAN, from cells of slightly less and more volume with the shape and atoms relaxed, at 0 K", "program": "dft", "known_error": "In our tests of r²SCAN on nine mostly stiff crystals without moments, the gap's dE/d ln V was on average 1.0 eV from the measured one and its dE/dP 7 meV per GPa, though a soft crystal's error per GPa can be many times that."}, "notes": ["The slopes leave out spin–orbit coupling, which can change them.", "The remaining notes are on the crystal's structure and ground state.", "In our tests on compounds of Rh, Ir, Pd, Pt or Au with oxygen or a halogen, the gap in r²SCAN was typically 30 to 50% narrower than HSE06's, which may itself be too wide.", "With spin–orbit coupling a gap in r²SCAN is usually too narrow, so it needn't be nearer the real one than the gap without."], "structure": {"cell": {"a": 6.751, "c": 18.43}, "sites": [["K", "9d", 0.5, 0, 0.5], ["Tl", "9e", 0.5, 0, 0], ["Pt", "3a", 0, 0, 0], ["O", "6c", 0, 0, 0.2681], ["O", "18h", 0.1473, 0.8527, 0.0582]], "relaxed_in": "r²SCAN", "starting_structure": "a guess, made by putting other elements into another crystal's structure, and relaxing or resizing it with learned potentials"}, "values": {"gap_slope_with_pressure_meV_per_GPa": 36.2, "gap_slope_with_log_volume_eV": -2.79, "least_direct_gap_slope_with_log_volume_eV": -3.25, "hydrostatic_bulk_modulus_GPa": 76.9}, "ground_state": {"method": "r²SCAN", "program": "dft", "energy_above_hull_meV_per_atom": 0, "band_gap_eV": 1.36, "band_gap_with_spin_orbit_eV": 1.24, "magnetic_order": "none"}, "notes_on_the_results": {"notes": ["With 2% less and more volume (steps of 0.02 in ln V), and the shape and atoms relaxed, the pressure changes by +1.61 and −1.46 GPa, which is a bulk modulus of 76.9 GPa. Each 1% of volume changes a by 0.24% and c by 0.52%.", "The r²SCAN gap changes by +56 meV when squeezed and by −55 meV when stretched, so dE/d ln V is −2.79 eV and dE/dP is 36.2 meV per GPa.", "The least direct gap changes by +66 meV when squeezed and by −64 meV when stretched, so its dE/d ln V is −3.25 eV and its dE/dP is 42.3 meV per GPa."]}, "run_times": {"this_property": ["r²SCAN relaxation in a fixed cell, 5 runs (15 atoms, 196 k-points): from 8 s to 13 s (both of those: 2 steps) on 16 vCPUs (Intel Xeon), summing to 51 s.", "r²SCAN single point with band energies, 3 runs (15 atoms, 50 k-points, bands at 26 k-points): 15 to 16 s each on 4 vCPUs (Intel Xeon), summing to 47 s.", "Together these used 17 vCPU-minutes."]}}